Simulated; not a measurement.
{"formula": "ZrNbB3", "space_group": "Cmcm", "property": "relaxed structure and formation energy", "method": {"name": "r²SCAN", "program": "dft", "known_error": "On alloys and other crystals with few anions or none in our tests, it missed measured formation enthalpies by 0.05 eV per atom and volumes by 1.5% on average. Its competing phases and elements may have used any of our builds. Put on one zero, their energies agreed within 0.13 meV per atom in nine of ten, but about one magnetic run in fifty ended in another state."}, "notes": ["A learned potential took the relaxation's first steps, and DFT finished it. No distortion of lower symmetry was looked for, except any that an order of spins or orbitals brings, so the crystal may be unstable against one.", "The hull is built from a list of measured and predicted phases of these elements, in the same method. Most of those were relaxed by a learned potential and then loosely by DFT, which in a few left the potential's cell as it was.", "In our tests the cohesive energies of 22 transition metals missed by 0.4 eV per atom on average, and a compound carries its elements' errors in proportion.", "The states at the Fermi level are averaged over about 0.1 eV.", "A label such as B1 counts that element's sites, in the structure's order.", "The formation energy is relative to ω-Zr (lower in r²SCAN than its usual form), bcc Nb and α-rhombohedral B.", "Our list of phases has no other structure of this formula, so none was compared."], "structure": {"cell": {"a": 3.43, "b": 19.72, "c": 3.172}, "sites": [["Zr", "4c", 0, 0.0702, 0.25], ["Nb", "4c", 0, 0.7957, 0.25], ["B", "4c", 0, 0.3829, 0.25], ["B", "4c", 0, 0.4766, 0.25], ["B", "4c", 0, 0.6663, 0.25]], "relaxed_in": "r²SCAN", "before_relaxation": {"source": "a calculated one, made by putting other elements into a structure from the Materials Project or the Crystallography Open Database and relaxing it with the learned potential PET-OMat", "space_group": "Cmcm", "cell": {"a": 3.435, "b": 19.766, "c": 3.181}, "sites": [["Zr", "4c", 0, 0.0699, 0.25], ["Nb", "4c", 0, 0.7959, 0.25], ["B", "4c", 0, 0.3829, 0.25], ["B", "4c", 0, 0.4766, 0.25], ["B", "4c", 0, 0.6657, 0.25]]}}, "values": {"formation_energy_eV_per_atom": -0.953, "energy_above_hull_meV_per_atom": 25, "cohesive_energy_eV_per_atom": 7.09, "band_gap_eV": 0.0, "states_at_fermi_level_per_eV_per_atom": 0.15, "unenhanced_sommerfeld_coefficient_mJ_per_K2_per_mol_of_atoms": 0.36, "density_g_per_cm3": 6.7, "volume_Å3_per_atom": 10.73, "magnetic_order": "none", "dimensions_of_bonding": 3, "is_polar": false, "nearest_neighbours_Å": {"B–B": 1.84, "Nb–B": 2.43, "Zr–B": 2.51}, "neighbours": {"Zr": "12 B (8 at 2.51, 2 at 2.52 and 2 at 2.56 Å), 2 Nb at 3.08 Å and 6 Zr (2 at 3.17, 2 at 3.19 and 2 at 3.43 Å)", "Nb": "7 B (2 at 2.43, 4 at 2.45 and 1 at 2.55 Å), 8 Nb (4 at 2.95, 2 at 3.17 and 2 at 3.43 Å) and 2 Zr at 3.08 Å", "B1": "3 B (1 at 1.85 and 2 at 1.86 Å), 2 Nb at 2.43 Å and 4 Zr at 2.51 Å", "B2": "3 B (2 at 1.84 and 1 at 1.85 Å) and 6 Zr (4 at 2.51 and 2 at 2.52 Å)", "B3": "2 B at 1.86 Å (117° apart), 5 Nb (4 at 2.45 and 1 at 2.55 Å) and 2 Zr at 2.56 Å"}, "lowest_mixture_of_other_formulas": [{"formula": "ZrB2", "space_group": "P6/mmm", "share_of_atoms": 0.6, "formation_energy_eV_per_atom": -1.063, "structure_is_from": "the Materials Project"}, {"formula": "NbB", "space_group": "Cmcm", "share_of_atoms": 0.4, "formation_energy_eV_per_atom": -0.851, "structure_is_from": "the Materials Project"}], "energy_above_that_mixture_meV_per_atom": 25}, "notes_on_the_results": {"notes": ["The relaxed crystal is itself among the listed phases, one from Alexandria.", "No lower state came from starting with parallel spins.", "Its electrons could fill whole bands, but these overlap the next by at least 1.38 eV."]}, "run_times": {"relaxation_and_ground_state": ["The learned potential PET-MAD, first guess at the structure, which DFT may not use (10 atoms): 12 s on 4 vCPUs (Intel Xeon).", "r²SCAN single point, 5 runs (10 atoms): from 6 s (96 k-points, spin-polarised) to 38 s (280 k-points, spin-polarised, light settings) on 4 vCPUs, summing to 77 s.", "r²SCAN relaxation, 2 runs (10 atoms): 14 s (832 k-points, 4 steps) and 25 s (336 k-points, 6 steps) on 4 vCPUs.", "r²SCAN single point with band energies (10 atoms, 384 k-points, bands at 345 k-points): 13 s on 4 vCPUs (Intel Xeon 6975P-C).", "Together these used 9.4 vCPU-minutes."]}}